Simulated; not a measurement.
{"property": "core-level binding energies and their shifts (XPS)", "surface": "bare Cu(100)", "species": "EtSH (ethanethiol), adsorbed whole. Its S is bonded to 2 Cu of the surface.", "structure_from": "r²SCAN+rVV10 in our DFT code relaxed it, after a search with a learned potential. It's the lowest structure found in which the adsorbate stays whole, and its reactions, which may lead lower, weren't searched for. In that functional it lies at -1.08 eV from the clean slab and the free adsorbate.", "series": ["Core levels after adsorption of ethyl compounds, EtX, on bare Cu(100), changing the head group X", "Core levels after adsorption of EtSH on bare Cu, changing the face"], "slab": "The slab was cut from the bulk crystal, with 4 atomic layers. The lowest 2 are held at the bulk's places. Here its cell has 64 Cu, 2 C, S and 6 H in all, on 1.01 nm², which makes 0.99 of the added species per nm².", "definition": "A binding energy is the energy that takes one electron out of that atom's core shell, with the other electrons relaxed and the nuclei held, as in the main line of an X-ray photoelectron spectrum (XPS). It counts from the Fermi level. For a shift from a gas, the clean face's work function is added. A shift is this line less the other, so that a positive one is a higher binding energy. Its initial-state part is the change in the depth of the shell's Kohn–Sham level without a hole, and its final-state part is the rest, which is negative where the hole is better screened. Satellites, multiplets and vibrations are left out.", "method": "Plane-wave PAW DFT in VASP 6.6.1, in r²SCAN, RPBE and PBEsol, all on that one structure, with a cutoff of 450 eV, real-space projectors, Gaussian smearing of 0.15 eV, a shifted 4×4 mesh, and the Coulomb kernel cut off across the vacuum. The PAW files are Cu, C, S_GW and H. Each energy is the difference of two self-consistent total energies, with and without the hole (ΔSCF). The hole is spherical and has no spin, and the rest of the core is frozen. The runs have no spin. The electron goes to the Fermi level. Our own classical correction, for a charge and its mirror image with the calculated dipole, takes out the repulsion of the hole's periodic images. Charges are Bader's, from critic2, and count the hole's own. They're only a rough guide to a shift, since a hole makes its atom's basin swell, and the border between two atoms of one element moves easily. So a species' gain of Bader electrons overstates what the hole draws from the slab, most of all where its atom is bonded to the surface. A bond here is a distance within about 0.4 Å of the sum of two covalent radii.", "scale": "The calculation gives only differences, so each functional is made to match one measured line of each element, which no shift depends on: S 2p3/2 at 170.2 eV in H2S gas (as given by Jolly, 1980); C 1s at 290.84 eV in CH4 gas (as given by Wang and Chong, 2025); Cu 2p3/2 at 932.7 eV from the Fermi level in copper (as given by the X-Ray Data Booklet).", "known_errors": "Our lab check was on faces of metals, clean and with atoms or small molecules. r²SCAN missed 19 measured shifts of the substrate's own top atoms by 0.07 eV on average, or 20% of their mean size (RPBE by 0.06 eV and PBEsol by 0.06 eV), and by 0.1 at most, and had the right sign in 15 of the 15 of 0.2 eV or more. It missed 34 binding energies by 0.20 eV on average, or 0.05% (RPBE by 0.26 eV and PBEsol by 0.27 eV), and by 0.7 at most. In a change of those from one species or surface to another it missed by 0.29 eV, or 23% of the changes' mean size. That met our own marks. It had no case like this one, with such a species on this sort of substrate, so these values' errors may be larger. On the molecules by which we chose the PAW files, r²SCAN's shifts differed on average from those of all-electron PySCF, whose whole core relaxes, by 0.29 eV for S (6%; 6 molecules; 0.05 eV in the final-state part alone), 0.05 eV for C (1%; 10 molecules; 0.03 eV in the final-state part alone) and 0.09 eV for Cu (16%; 3 molecules; 0.10 eV in the final-state part alone). In tests on Al, Cu or Ru, a line moved by 0.02 eV on average and 0.07 at most with the holes twice as far apart, at the same coverage (6 holes, in PBEsol); by 0.01 eV on average and 0.02 at most with a finer k-mesh (6 holes, in PBEsol); by 0.04 eV on average and 0.14 at most with a cutoff of 600 eV and exact projectors (6 holes, in r²SCAN). At the top of a tall species the holes' distance moved one by 0.11 eV. No thicker slab of a metal was tested. No shift of a surface species from a free molecule was checked against measurements, and such a one also has the error of the face's vacuum level. The lines are for this coverage, and include the field of the species in the other cells. In three PBEsol tests outside metals, a quarter of the coverage moved a line by 0.14 to 0.37 eV, or 14 to 27% of the species' change to the vacuum level. A line also depends on its structure: bonds 0.02 Å shorter moved one molecule's Hf 4f by 0.22 eV.", "substrate": {"about": "Its own lines are of a hole in a supercell of 64 atoms of the bulk crystal, at the slab's calculated lattice. The scales' crystals have lattices of their own, so even a pure metal's line can differ a little from the one that sets its scale.", "binding_energy_eV": {"Cu 2p3/2": {"r²SCAN": 932.8, "RPBE": 932.81, "PBEsol": 932.81}}, "clean_face's_work_function_eV": {"r²SCAN": 4.59, "RPBE": 4.37, "PBEsol": 4.68}, "work_function_with_the_species_in_r²SCAN_eV": 3.49}, "lines": [{"line": "S 2p3/2", "atom": "S1", "which_is": "S in EtSH, bonded to H and C, and to 2 Cu of the surface", "atoms_like_it_with_itself": 1, "bond_lengths_ang": {"H": [1.35], "C": [1.83], "surface Cu": [2.27, 2.3]}, "height_over_the_clean_face's_outermost_heavy_atom_ang": 1.9, "binding_energy_eV": {"r²SCAN": 164.03, "RPBE": 163.98, "PBEsol": 163.97}, "shifts": [{"from": "free EtSH's S bonded to H and C", "eV": {"r²SCAN": -0.55, "RPBE": -0.81, "PBEsol": -0.57}, "initial-state_part_in_r²SCAN_eV": 2.63, "final-state_part_in_r²SCAN_eV": -3.18}], "in_r²SCAN": {"bader_charge_without_and_with_the_hole_e": [-0.06, -0.2], "species'_gain_of_bader_electrons_with_the_hole": 0.72, "correction_for_the_hole's_images_already_included_eV": -0.01}}, {"line": "C 1s", "atom": "C2", "which_is": "C in EtSH, bonded to 2 H, C and S", "atoms_like_it_with_itself": 1, "bond_lengths_ang": {"H": [1.09, 1.09], "C": [1.51], "S": [1.83]}, "height_over_the_clean_face's_outermost_heavy_atom_ang": 3.2, "binding_energy_eV": {"r²SCAN": 285.53, "RPBE": 285.47, "PBEsol": 285.47}, "shifts": [{"from": "free EtSH's C bonded to 2 H, C and S", "eV": {"r²SCAN": -1.42, "RPBE": -1.62, "PBEsol": -1.43}, "initial-state_part_in_r²SCAN_eV": 1.38, "final-state_part_in_r²SCAN_eV": -2.8}], "in_r²SCAN": {"bader_charge_without_and_with_the_hole_e": [-0.06, -1.05], "species'_gain_of_bader_electrons_with_the_hole": 0.68, "correction_for_the_hole's_images_already_included_eV": -0.05}}, {"line": "C 1s", "atom": "C3", "which_is": "C in EtSH, bonded to 3 H and C", "atoms_like_it_with_itself": 1, "bond_lengths_ang": {"H": [1.09, 1.09, 1.09], "C": [1.51]}, "height_over_the_clean_face's_outermost_heavy_atom_ang": 3.7, "doubt": "With a hole in every cell the work function is under 2 eV, so the species probably draws too many electrons. In one such test, putting the holes twice as far apart cut those by 30%, and the line by 0.11 eV.", "binding_energy_eV": {"r²SCAN": 285.6, "RPBE": 285.59, "PBEsol": 285.48}, "shifts": [{"from": "free EtSH's C bonded to 3 H and C", "eV": {"r²SCAN": -0.71, "RPBE": -0.89, "PBEsol": -0.75}, "initial-state_part_in_r²SCAN_eV": 1.19, "final-state_part_in_r²SCAN_eV": -1.9}], "in_r²SCAN": {"bader_charge_without_and_with_the_hole_e": [0.07, -1.09], "species'_gain_of_bader_electrons_with_the_hole": 0.47, "correction_for_the_hole's_images_already_included_eV": -0.14}}, {"line": "Cu 2p3/2", "atom": "Cu4", "which_is": "surface Cu bonded to 8 Cu, and to S of the species", "atoms_like_it_with_itself": 2, "bond_lengths_ang": {"Cu": "2.47 to 2.68", "species S": [2.3]}, "height_over_the_clean_face's_outermost_heavy_atom_ang": 0.1, "binding_energy_eV": {"r²SCAN": 932.76, "RPBE": 932.76, "PBEsol": 932.76}, "shifts": [{"from": "the substrate's own line", "eV": {"r²SCAN": -0.04, "RPBE": -0.05, "PBEsol": -0.05}, "initial-state_part_in_r²SCAN_eV": -0.2, "final-state_part_in_r²SCAN_eV": 0.16}], "in_r²SCAN": {"bader_charge_without_and_with_the_hole_e": [0.1, 0.58], "range_of_the_like_atoms'_initial-state_shifts_from_this_one_eV": [0.0, 0.06], "correction_for_the_hole's_images_already_included_eV": 0.0}}], "agreement_of_the_functionals": {"shifts_whose_sign_they_agree_on": 3, "shifts_whose_sign_they_disagree_on": 0, "other_shifts_within_0.1_eV_of_zero_in_one_or_more": 1, "their_mean_span": "0.16 eV, or 24% of the shifts' mean size"}, "clean_face's_top_atoms'_binding_energies_in_r²SCAN_eV": ["Cu bonded to 8 Cu, 0.0 Å deep: 932.43", "Cu bonded to 12 Cu, 1.7 Å deep: 932.76"], "structure": {"about": "In Å, with z along the outward normal. The atoms with lines are numbered, and the rest of the species and the slab's nearest atoms follow.", "cell_ang": [[10.07, 0.0, 0.0], [0.0, 10.07, 0.0], [0.0, 0.0, 20.0]], "atoms": ["S1 0.00 0.00 0.00", "C2 -1.36 0.15 1.23", "C3 -1.49 1.55 1.77", "Cu4 0.02 -1.36 -1.85", "H -2.33 1.59 2.47", "H -0.59 1.86 2.31", "H -1.68 2.26 0.97", "H -1.17 -0.61 2.00", "H -2.24 -0.16 0.65", "H 1.05 0.12 0.84", "Cu 0.02 1.32 -1.85", "Cu 0.02 -3.83 -1.96", "Cu -1.23 -2.52 -3.67", "Cu 1.27 -2.52 -3.67", "Cu 2.57 -1.28 -1.97", "Cu -2.53 -1.28 -1.97", "Cu 1.26 -0.02 -3.66", "Cu -1.22 -0.02 -3.67", "Cu -2.54 1.25 -1.97", "Cu 2.57 1.25 -1.97", "Cu -2.50 3.76 -1.96", "Cu 2.53 -3.79 -1.96", "Cu -2.50 -3.79 -1.96"]}, "run_times": ["the ground state of a slab in VASP, in PBEsol and then RPBE and then r²SCAN (73 atoms): 1,189 s on 16 vCPUs (AMD EPYC).", "a core hole of a slab in VASP, in PBEsol and then RPBE and then r²SCAN, 4 runs (73 atoms): 1,124 to 2,351 s each on 16 vCPUs (AMD EPYC)."]}